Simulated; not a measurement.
{"formula": "LaRuZn2", "space_group": "P2_1/m", "property": "orbital make-up of the electronic states", "method": {"name": "r²SCAN, with Löwdin's projections of the states", "program": "our DFT code", "known_error": "In our tests on 61 crystals, our DFT code and VASP agreed within 0.05 eV on a centre and 1 point on a share nine times in ten, but another choice of orbitals often changes a share by 10 to 60% of itself, and typically moves a centre by 0.1 eV, or by 0.3 for an early metal's d and 0.7 for a metal's p."}, "notes": ["Our DFT code projects the states on free atoms' orbitals, made orthogonal by Löwdin's method, and our own script averages over energy, so counts and shares are approximate.", "A shell's centre is the mean energy of the middle 80% of its filled states, over all its element's atoms, and its marks are the means around their 10% and 90% points. Its count includes its share of the bonds, so a formally empty shell has one too.", "In our tests against measurement (in arXiv:1505.05245 and arXiv:2007.11150), r²SCAN put the d states of Zn and Cd 1.6 to 3.2 eV too high.", "Energies are from the Fermi level, and states are counted down to −12 eV, or −17 for La 5d and Zn 3d. A shell may have gaps between its marks, so its centre is a mean and needn't be a level. Weight in a distant band can pull a mark far out, and the centre too.", "Densities of states are of both spins, and are converged to about 5%, except beside narrow peaks and in dips. Those at the Fermi level are averaged over about 0.1 eV, so beside a steep edge they take in its tail.", "The rest of the states lies in shells that aren't named, such as most elements' outer s, or in no orbital, as between the atoms. Most metals' empty p shells aren't projected on, so their neighbours' counts and shares take in part of that weight.", "The d shell of La is wide enough to take in part of the neighbours' states, so its weight in the filled states and at the Fermi level can be too high.", "The f shell of La is empty in the free atom, so its count is mixed in from other states, and its weight in the filled states and at the Fermi level depends much on the projection."], "caution": "The crystal's structure or ground state is in some doubt; see the notes after the results.", "values": {"filled_shells": {"La 5d": {"electrons_per_atom": 2.7, "centre_eV": -2.28, "lower_mark_eV": -5.5, "upper_mark_eV": -0.4}, "La 4f": {"electrons_per_atom": 0.3, "centre_eV": -1.35, "lower_mark_eV": -3.6, "upper_mark_eV": -0.2}, "Ru 4d": {"electrons_per_atom": 7.7, "centre_eV": -1.75, "lower_mark_eV": -3.6, "upper_mark_eV": -0.6}, "Zn 3d": {"electrons_per_atom": 10.0, "centre_eV": -7.11, "lower_mark_eV": -7.4, "upper_mark_eV": -6.8}}, "states_at_the_fermi_level_per_eV_per_atom": 0.63, "mean_states_per_eV_per_atom_in_ranges_from_the_fermi_level": {"−1.5 to 0 eV": 0.84, "−0.3 to 0 eV": 0.71, "0 to 0.3 eV": 0.5, "0 to 1.5 eV": 0.45}, "shares_at_the_fermi_level_percent": {"Ru 4d": 36, "La 5d": 27, "La 4f": 5, "Zn 3d": 1, "the rest": 31}, "states_at_the_fermi_level_per_eV_per_atom_of_its_element": {"La 5d": 0.67, "La 4f": 0.12, "Ru 4d": 0.9, "Zn 3d": 0.013}}, "structure": {"cell": {"a": 4.524, "b": 6.855, "c": 5.222, "beta": 108.56}, "sites": [["La", "2e", 0.0342, 0.25, 0.1312], ["Ru", "2e", 0.8674, 0.25, 0.6012], ["Zn", "4f", 0.3985, 0.0583, 0.6976]], "relaxed_in": "r²SCAN", "starting_structure": "a calculated one from the Open Quantum Materials Database"}, "ground_state": {"method": "r²SCAN", "program": "our DFT code", "energy_above_hull_meV_per_atom": 46, "magnetic_order": "none"}, "notes_on_the_results": {"notes": ["Within 1.5 eV of the Fermi level the density of states, per eV and atom and averaged over about 0.1 eV, is highest (1.24) at the lower end of that range. Within 1.5 eV of the Fermi level it is lowest (0.35) at +1.35 eV.", "The remaining notes are on the crystal's structure and ground state.", "The crystal lies 46 meV per atom above another structure of this formula, one built by analogy with a form of Ca₂LaRu, in space group Pnma."]}, "run_times": {"this_property": ["Our DFT code, r²SCAN single point with density of states (8 atoms, 280 k-points, 1,950-point k-mesh for the density of states): 93 s on 16 vCPUs (Intel Xeon)."]}}